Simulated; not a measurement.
{"formula": "RaPd(IO3)4", "space_group": "P1", "property": "relaxed structure and formation energy", "method": {"name": "r²SCAN", "program": "our DFT code", "known_error": "On oxides and halides in our tests, it missed measured formation enthalpies by 0.07 eV per atom and volumes by 1% on average."}, "notes": ["A learned potential took the relaxation's first steps, and DFT finished it. No distortion of lower symmetry was looked for, except any that an order of spins or orbitals brings, so the crystal may be unstable against one.", "The values with spin–orbit coupling rest on a further run, with no atom moved. All the others leave it out. In our tests on six compounds, our DFT code and VASP differed by 0.01 eV per atom on average in the coupling's effect on the formation energy.", "The hull is built from a list of measured and predicted phases of these elements, in the same method. Most of those were relaxed by a learned potential and then loosely by DFT, which in a few left the potential's cell as it was.", "In our tests the cohesive energies of 22 transition metals missed by 0.4 eV per atom on average, and a compound carries its elements' errors in proportion.", "A label such as I1 counts that element's sites, in the structure's order.", "The formation energy is relative to bcc Ra, fcc Pd (ferromagnetic in r²SCAN, unlike the real metal; the moments lower that metal by about 10 meV per Pd atom), solid I₂ and O₂ molecules.", "Our list of phases has no other structure of this formula, so none was compared.", "Nearly all the compounds of Ra from which the hull is built are copies of like elements' compounds, so a missing competing phase is likelier than usual.", "Radium has no stable isotope, so this crystal is radioactive.", "In our tests on compounds of Rh, Ir, Pd, Pt or Au with oxygen or a halogen, the gap in r²SCAN was typically 30 to 50% narrower than HSE06's, which may itself be too wide."], "structure": {"cell": {"a": 5.931, "b": 7.466, "c": 8.086, "alpha": 105.26, "beta": 93.52, "gamma": 113.08}, "sites": [["Ra", "1a", -0.007, 0.0017, -0.0012], ["Pd", "1a", 0.2126, 0.9973, 0.4829], ["I", "1a", 0.2872, 0.6885, 0.6913], ["I", "1a", 0.2974, 0.6466, 0.1794], ["I", "1a", 0.6011, 0.3462, 0.8522], ["I", "1a", 0.6689, 0.3095, 0.3494], ["O", "1a", 0.026, 0.4028, 0.1072], ["O", "1a", 0.0707, 0.7769, 0.597], ["O", "1a", 0.1093, 0.7955, 0.2427], ["O", "1a", 0.1524, 0.684, 0.8872], ["O", "1a", 0.2835, 0.203, 0.7177], ["O", "1a", 0.3333, 0.2174, 0.3661], ["O", "1a", 0.417, 0.6511, 0.3916], ["O", "1a", 0.4813, 0.3268, 0.0521], ["O", "1a", 0.5548, 0.9337, 0.7781], ["O", "1a", 0.6171, 0.5968, 0.869], ["O", "1a", 0.6694, 0.0686, 0.2301], ["O", "1a", 0.7986, 0.3351, 0.5677]], "relaxed_in": "r²SCAN", "before_relaxation": {"source": "a guess, made by putting other elements into another crystal's structure, with its cell estimated from like compounds, by learned potentials and a fit to DFT's volumes", "space_group": "P1", "cell": {"a": 5.878, "b": 7.401, "c": 8.036, "alpha": 105.38, "beta": 94.06, "gamma": 112.75}, "sites": [["Ra", "1a", 0, 0, 0], ["Pd", "1a", 0.2058, 0.9982, 0.4809], ["I", "1a", 0.2877, 0.6804, 0.6869], ["I", "1a", 0.3075, 0.6473, 0.1787], ["I", "1a", 0.6083, 0.348, 0.8519], ["I", "1a", 0.6702, 0.3164, 0.3497], ["O", "1a", 0.0312, 0.3986, 0.1144], ["O", "1a", 0.0654, 0.7716, 0.5931], ["O", "1a", 0.1076, 0.7931, 0.2379], ["O", "1a", 0.1467, 0.6706, 0.8841], ["O", "1a", 0.2795, 0.2023, 0.7221], ["O", "1a", 0.3291, 0.2252, 0.3672], ["O", "1a", 0.4397, 0.6666, 0.3984], ["O", "1a", 0.4869, 0.341, 0.0579], ["O", "1a", 0.5516, 0.935, 0.7868], ["O", "1a", 0.6223, 0.601, 0.8592], ["O", "1a", 0.6548, 0.068, 0.2169], ["O", "1a", 0.798, 0.3273, 0.5687]]}}, "values": {"formation_energy_eV_per_atom": -0.713, "energy_above_hull_meV_per_atom": 0, "cohesive_energy_eV_per_atom": 3.2, "band_gap_eV": 2.35, "gap_is_direct": false, "least_direct_gap_eV": 2.42, "density_g_per_cm3": 5.49, "volume_Å3_per_atom": 17.35, "magnetic_order": "none", "formation_energy_with_spin_orbit_eV_per_atom": -0.699, "band_gap_with_spin_orbit_eV": 2.28, "least_direct_gap_with_spin_orbit_eV": 2.35, "dimensions_of_bonding": 3, "is_polar": true, "nearest_neighbours_Å": {"I–O": 1.8, "Pd–O": 2.0, "Ra–O": 2.81}, "neighbours": {"Ra": "10 O at 2.81 to 3.39 Å [2 more O at 4.02 to 4.11 Å]", "Pd": "4 O (2 at 2.00 and 2 at 2.02 Å) [PdO₄ square, angles 86 to 93°]", "I1, I2, I3 and I4": "3 O at 1.80 to 1.87 Å [IO₃ trigonal pyramid]", "O1, O4, O8, O9, O10 and O11": "1 I at 1.80 to 1.82 Å and 1 Ra at 2.81 to 2.87 Å", "O2, O5 and O6": "1 I at 1.85 to 1.86 Å, 1 Pd at 2.00 to 2.02 Å (I–O–Pd 114 to 122°) and 1 Ra at 3.11 to 3.39 Å", "O3": "1 I at 1.87 Å, 1 Pd at 2.00 Å (I–O–Pd 117°) and 1 Ra at 3.00 Å", "O7 and O12": "1 I at 1.80 to 1.81 Å"}, "lowest_mixture_of_other_formulas": [{"formula": "Ra(IO3)2", "space_group": "C2/c", "share_of_atoms": 0.5, "formation_energy_eV_per_atom": -1.111, "structure_is_by_analogy": true}, {"formula": "I2O5", "space_group": "P2_1/c", "share_of_atoms": 0.389, "formation_energy_eV_per_atom": -0.221, "structure_is_from": "the Materials Project"}, {"formula": "PdO", "space_group": "P4_2/mmc", "share_of_atoms": 0.111, "formation_energy_eV_per_atom": -0.586, "structure_is_from": "the Materials Project"}], "energy_above_that_mixture_meV_per_atom": -7}, "notes_on_the_results": {"notes": ["Through its 10 O, Ra shares edges with 2 Pd and 2 I, and corners with 6 I. Through its 4 O, Pd shares edges with 2 Ra, and corners with 4 I. Through their 3 O, I1 and I3 each share an edge with 1 Ra, and corners with 1 Ra and 1 Pd. Through their 3 O, I2 and I4 each share corners with 2 Ra and 1 Pd.", "The relaxed crystal is itself among the listed phases, one built by analogy with a form of BaPdI₄O₁₂.", "No moments survive from a start with parallel spins.", "The band gap is indirect, from the zone-boundary point k = (0, 0, 0.5) to the zone-boundary point k = (0.5, 0, −0.5). The least direct gap lies at a point near k = (−0.43, 0.11, 0.48). Here k is in the reciprocal axes of the conventional cell."]}, "run_times": {"relaxation_and_ground_state": ["The learned potential PET-MAD, first guess at the structure, which DFT may not use (18 atoms): 22 s on 4 vCPUs (AMD EPYC).", "Our DFT code, r²SCAN single point, 2 runs (18 atoms): 27 s (140 k-points) and 50 s (36 k-points, spin-polarised) on 16 vCPUs.", "Our DFT code, r²SCAN single point (18 atoms, 24 k-points): 49 s on 4 vCPUs (Intel Xeon).", "Our DFT code, r²SCAN relaxation (18 atoms, 36 k-points, 12 steps): 80 s on 16 vCPUs (AMD EPYC).", "Our DFT code, r²SCAN single point with band energies, 2 runs (18 atoms, 36 k-points): 35 s (bands at 68 k-points) and 68 s (bands at 155 k-points) on 16 vCPUs (Intel Xeon).", "Our DFT code, r²SCAN+SOC single point with band energies (18 atoms, 24 k-points, bands at 15 k-points): 2.0 min on 16 vCPUs (Intel Xeon).", "Together these used 1.8 vCPU-hours."]}}